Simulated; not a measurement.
{"material": "amorphous SiO₂/largely crystalline HfO₂ with an oxide layer of 75% Ba and 25% Sc", "family": "dipole layers between amorphous silica and largely crystalline hafnia", "design": {"dopant": "Ba", "codopant": "Sc", "share": 25}, "added_cations_1e14_per_cm2": {"Ba": 5.44, "Sc": 1.81}, "method": "Learned potentials made this structure. NEP89 quenched the two films, and PET-MAD relaxed them, and then, with every mass set to 25 u, melted the middle of the stack at 5000 K, held it at 3200 K for 4.5 ps, cooled it to 1400 K in 9 ps and then to 100 K, and relaxed it. r²SCAN at 500 eV (PAW, Γ point, dipole correction) then relaxed it for up to 12 steps, towards 0.12 eV/Å. Atoms tagged 0 stayed where the potentials put them, and those tagged 2 moved as one body. The undoped stacks' and crystalline oxides' values were calculated beforehand in the DFT code, with the same PAW files. A threshold shift is the vacuum step of a blank, which is the same stack with a layer of HfO₂, less this stack's.", "check_against_measurements": "This method missed its check: for six elements, differences between mean shifts were 0.32 V off, where 0.25 was allowed and predicting no change gives 0.44. That supports a large change's direction, and not its size. The other quantities are unchecked. No measured shift was compared for Ba. Measured with Sc alone, in other stacks: −0.05 V for a whole film of its oxide, with fixed charge taken out (Adachi et al., ECS Transactions 11(4), 157, 2007).", "limits": "There is no silicon channel, gate metal or fixed charge, and the layer was put at the interface by hand. The potentials have no explicit long-range electrostatics. PET-MAD's energies favour large dipoles more than r²SCAN's do, so it probably exaggerates differences between layers. The slab's free faces can set its gap. The melt's height is fixed by an assumed volume for each oxide, which the added thickness mostly repeats.", "note": "This is one small glass. Its step scatters from glass to glass by 0.6 to 1.2 V, depending on the layer, so only the mean of many is a prediction. A state's shares are as the DFT code divides it among the atoms, and another division would give other shares.", "zero_of_the_shifts": "The blank only adds HfO₂ to HfO₂, which should shift nothing, yet its vacuum step lies 0.26 ± 0.05 V from that of the stack with no layer, for an unknown cause. So the zero of these shifts is unsure by about that much, and those from the blank were mostly more negative than the measured ones.", "threshold_shift_of_all_cells_V": {"mean": -1.13, "standard_error": 0.088, "cells": 126, "mean_from_the_stack_with_no_layer": -0.873}, "r2SCAN": {"vacuum_step_hafnia_less_silica_eV": -0.029, "slab_gap_eV": 3.739, "highest_filled_state_shares": {"O": 0.92, "Si": 0.0, "Hf": 0.05, "Sc": 0.0, "Ba": 0.04}, "lowest_empty_state_shares": {"O": 0.6, "Si": 0.15, "Hf": 0.2, "Sc": 0.01, "Ba": 0.04}, "threshold_shift_V": -1.661, "largest_force_left_eV_per_angstrom": 0.265, "dopants": {"Ba": {"effective_coordination_number": 6.26, "oxygen_bond_angstrom": 2.744, "share_of_its_oxygens_on_Si": 0.61, "share_of_its_oxygens_on_Hf": 0.48}, "Sc": {"effective_coordination_number": 4.9, "oxygen_bond_angstrom": 2.058, "share_of_its_oxygens_on_Si": 0.5, "share_of_its_oxygens_on_Hf": 0.5}}, "Si_O_Si_bridges": 42, "oxygens_on_one_Si": 12, "O_O_bonds": 0}, "structure_from_the_learned_potentials": {"cell_angstrom": [10.5, 10.5, 29.0], "elements": "O O O O O O O O O Si O O Si Si O Si Si Si O O O O O O O Si O O O O O Si O O O O O O O O O O Si Si Si O Si O O O Si O O O Si Si O O Si Si Si O Si O Si Si O O Si O Si Si O Hf O O O O O O O Hf Hf O O O Hf Hf O Hf O O O Hf Hf O Hf O O O Hf O O O O O O Hf O O O O Hf O O Hf O Hf Hf O O O O Hf O Hf O O O O O Hf O Hf Hf O Hf Hf O Hf O Hf O O Sc Ba O O O O O O O Ba O Ba Sc Ba Ba O Ba", "tags": "10010001001010111010110111011000110111100011001000000010111011111011000022212112122111212112221111111212121121222111112212211211122222122122212211111111111111111", "positions_angstrom": [[4.985, 3.529, 10.37], [7.977, 2.748, 6.703], [0.426, 9.484, 7.285], [0.349, 9.641, 11.935], [2.584, 2.646, 5.576], [4.185, 0.449, 6.037], [9.515, 9.741, 5.099], [1.616, 5.649, 9.762], [2.039, 4.202, 7.602], [7.746, 1.691, 7.899], [0.174, 5.696, 14.861], [6.371, 1.012, 7.442], [2.311, 0.856, 9.322], [0.568, 9.525, 5.659], [7.768, 7.698, 11.838], [5.298, 4.963, 9.584], [1.303, 6.502, 11.14], [9.56, 9.828, 8.073], [6.359, 0.178, 10.023], [1.297, 8.131, 5.162], [8.555, 5.78, 10.079], [3.617, 10.469, 9.539], [8.597, 4.931, 5.462], [10.216, 3.429, 13.436], [7.725, 2.287, 9.406], [5.412, 3.066, 11.903], [0.085, 3.268, 6.074], [9.458, 9.234, 9.572], [5.704, 8.876, 16.316], [8.351, 9.051, 7.318], [9.152, 0.88, 7.903], [5.559, 10.349, 6.695], [9.113, 5.514, 12.618], [1.846, 1.893, 13.204], [2.138, 6.81, 7.337], [2.42, 1.94, 10.581], [0.746, 0.446, 9.694], [7.814, 7.42, 15.322], [4.341, 1.882, 12.386], [9.245, 4.48, 8.046], [2.243, 1.184, 7.728], [7.773, 6.522, 7.413], [10.487, 5.043, 13.445], [1.802, 8.963, 12.374], [9.147, 3.828, 6.537], [1.614, 5.299, 5.279], [6.238, 7.539, 15.486], [8.038, 7.598, 5.076], [1.598, 0.23, 5.326], [6.657, 4.666, 8.672], [1.607, 3.85, 6.084], [4.051, 5.562, 8.595], [10.165, 6.702, 6.442], [6.602, 9.758, 5.555], [7.385, 1.249, 10.63], [1.216, 6.734, 6.002], [2.852, 10.199, 12.17], [6.819, 2.146, 11.831], [5.075, 9.706, 9.542], [2.69, 1.112, 6.158], [8.854, 6.635, 11.452], [10.343, 7.168, 11.085], [10.116, 10.218, 10.667], [5.054, 8.604, 10.652], [2.85, 1.326, 12.107], [8.066, 5.465, 8.593], [1.204, 5.315, 12.284], [5.607, 5.974, 10.756], [8.619, 6.443, 6.04], [5.19, 9.317, 7.927], [2.451, 5.576, 8.35], [8.099, 9.102, 5.706], [5.535, 4.031, 22.107], [4.065, 7.531, 23.494], [2.769, 2.284, 23.869], [6.526, 0.625, 18.12], [5.212, 9.281, 23.92], [6.957, 4.114, 18.213], [9.44, 5.807, 20.179], [8.064, 4.032, 21.917], [1.546, 4.055, 18.198], [6.651, 5.781, 22.398], [1.4, 2.284, 22.394], [6.149, 2.96, 16.095], [9.226, 9.704, 19.724], [1.33, 2.248, 20.308], [1.402, 9.283, 22.392], [2.815, 3.61, 19.668], [10.463, 2.281, 23.921], [2.76, 0.504, 17.25], [1.79, 5.845, 20.226], [2.77, 9.286, 23.867], [2.768, 5.787, 23.868], [4.065, 0.531, 23.497], [8.226, 4.105, 19.764], [4.36, 1.374, 16.5], [5.477, 2.469, 17.915], [6.901, 5.713, 20.233], [3.556, 9.46, 18.412], [8.917, 0.768, 11.093], [0.116, 2.645, 17.628], [2.815, 7.533, 21.91], [1.44, 9.276, 20.277], [5.21, 5.78, 23.919], [2.095, 9.854, 15.911], [8.019, 5.784, 23.873], [1.562, 2.196, 16.143], [0.268, 1.794, 14.611], [0.285, 4.034, 22.108], [6.718, 9.323, 20.22], [0.286, 7.533, 22.106], [10.463, 9.283, 23.92], [9.316, 7.532, 23.5], [1.878, 7.089, 17.947], [9.291, 1.914, 19.307], [5.803, 5.847, 18.435], [6.823, 2.398, 20.247], [2.729, 7.804, 19.561], [4.064, 4.03, 23.498], [8.065, 0.533, 21.915], [9.763, 7.422, 18.236], [8.021, 2.285, 23.874], [8.066, 7.532, 21.915], [0.348, 0.421, 19.896], [4.402, 4.365, 18.6], [6.652, 2.283, 22.399], [0.821, 0.71, 18.048], [9.542, 4.345, 18.123], [7.051, 7.537, 18.309], [2.814, 0.533, 21.911], [5.537, 0.533, 22.107], [9.317, 0.531, 23.498], [0.286, 0.533, 22.103], [1.4, 5.784, 22.394], [8.434, 7.644, 19.714], [5.211, 2.282, 23.924], [6.653, 9.282, 22.397], [7.676, 0.602, 19.774], [5.539, 7.532, 22.106], [9.315, 4.032, 23.501], [8.02, 9.285, 23.872], [0.387, 5.83, 18.704], [2.812, 4.033, 21.913], [10.462, 5.783, 23.922], [5.812, 7.424, 12.005], [10.188, 8.407, 15.609], [3.652, 1.978, 18.909], [9.615, 0.271, 14.559], [5.43, 7.543, 14.043], [2.288, 7.765, 11.304], [5.633, 6.225, 16.382], [5.498, 4.109, 13.072], [4.6, 7.267, 19.211], [7.052, 0.655, 15.302], [9.452, 2.513, 16.061], [3.871, 3.432, 14.919], [5.582, 9.05, 18.378], [3.149, 7.68, 15.653], [10.376, 3.318, 10.644], [1.613, 8.234, 13.742], [7.985, 4.717, 15.629]]}, "structure_after_r2SCAN": {"cell_angstrom": [10.5, 10.5, 29.0], "elements": "O O O O O O O O O Si O O Si Si O Si Si Si O O O O O O O Si O O O O O Si O O O O O O O O O O Si Si Si O Si O O O Si O O O Si Si O O Si Si Si O Si O Si Si O O Si O Si Si O Hf O O O O O O O Hf Hf O O O Hf Hf O Hf O O O Hf Hf O Hf O O O Hf O O O O O O Hf O O O O Hf O O Hf O Hf Hf O O O O Hf O Hf O O O O O Hf O Hf Hf O Hf Hf O Hf O Hf O O Sc Ba O O O O O O O Ba O Ba Sc Ba Ba O Ba", "tags": "10010001001010111010110111011000110111100011001000000010111011111011000022212112122111212112221111111212121121222111112212211211122222122122212211111111111111111", "positions_angstrom": [[4.972, 3.612, 10.378], [7.977, 2.748, 6.703], [0.426, 9.484, 7.285], [0.274, 9.715, 11.978], [2.584, 2.646, 5.576], [4.185, 0.449, 6.037], [9.515, 9.741, 5.099], [1.671, 5.714, 9.773], [2.039, 4.202, 7.602], [7.746, 1.691, 7.899], [0.144, 6.104, 14.849], [6.371, 1.012, 7.442], [2.323, 0.937, 9.314], [0.568, 9.525, 5.659], [7.785, 7.954, 11.529], [5.308, 5.023, 9.58], [1.318, 6.705, 11.039], [9.56, 9.828, 8.073], [6.352, 0.137, 10.018], [1.297, 8.131, 5.162], [8.525, 5.794, 10.085], [3.637, 10.569, 9.509], [8.597, 4.931, 5.462], [10.234, 3.846, 13.361], [7.65, 2.29, 9.397], [5.372, 3.165, 11.904], [0.085, 3.268, 6.074], [9.472, 9.325, 9.584], [5.784, 9.808, 15.88], [8.351, 9.051, 7.318], [9.152, 0.88, 7.903], [5.559, 10.349, 6.695], [9.142, 5.986, 12.637], [1.44, 2.135, 12.744], [2.138, 6.81, 7.337], [2.505, 2.142, 10.41], [0.785, 0.528, 9.781], [7.766, 8.085, 14.978], [4.118, 2.24, 12.473], [9.245, 4.48, 8.046], [2.243, 1.184, 7.728], [7.773, 6.522, 7.413], [10.505, 5.438, 13.437], [1.815, 9.176, 12.293], [9.147, 3.828, 6.537], [1.614, 5.299, 5.279], [6.218, 8.356, 15.187], [8.038, 7.598, 5.076], [1.598, 0.23, 5.326], [6.657, 4.666, 8.672], [1.607, 3.85, 6.084], [4.051, 5.562, 8.595], [10.165, 6.702, 6.442], [6.602, 9.758, 5.555], [7.326, 1.257, 10.623], [1.216, 6.734, 6.002], [2.794, 10.47, 12.086], [6.65, 2.076, 11.83], [5.039, 9.747, 9.511], [2.69, 1.112, 6.158], [8.87, 6.847, 11.295], [10.35, 7.285, 10.81], [10.09, 10.322, 10.688], [4.902, 8.612, 10.564], [2.723, 1.595, 11.994], [8.066, 5.465, 8.593], [1.254, 5.675, 12.309], [5.635, 6.056, 10.729], [8.619, 6.443, 6.04], [5.19, 9.317, 7.927], [2.451, 5.576, 8.35], [8.099, 9.102, 5.706], [5.521, 5.167, 21.763], [4.052, 8.668, 23.15], [2.756, 3.421, 23.526], [6.483, 1.688, 17.806], [5.198, 10.417, 23.576], [6.956, 5.216, 17.95], [9.456, 6.901, 19.84], [8.051, 5.169, 21.573], [1.563, 5.25, 17.834], [6.638, 6.917, 22.054], [1.387, 3.42, 22.051], [5.931, 4.119, 15.956], [9.197, 10.799, 19.396], [1.309, 3.393, 19.961], [1.388, 10.419, 22.048], [2.731, 4.786, 19.345], [10.449, 3.417, 23.577], [2.722, 1.684, 16.854], [1.792, 6.965, 19.871], [2.757, 10.422, 23.523], [2.755, 6.924, 23.524], [4.051, 1.667, 23.153], [8.259, 5.176, 19.435], [4.41, 2.237, 16.097], [5.434, 3.539, 17.724], [6.94, 6.879, 19.915], [3.498, 10.535, 17.901], [8.863, 0.836, 11.09], [0.156, 3.747, 17.276], [2.802, 8.669, 21.566], [1.446, 10.425, 19.928], [5.196, 6.917, 23.576], [1.701, 11.226, 15.392], [8.006, 6.92, 23.53], [1.633, 3.324, 15.866], [0.325, 2.158, 14.565], [0.271, 5.17, 21.764], [6.68, 10.429, 19.871], [0.272, 8.67, 21.763], [10.45, 10.419, 23.576], [9.302, 8.669, 23.156], [1.808, 8.243, 17.619], [9.257, 3.051, 19.054], [5.78, 6.932, 18.202], [6.746, 3.486, 19.885], [2.682, 8.926, 19.231], [4.05, 5.167, 23.154], [8.052, 1.669, 21.571], [9.685, 8.498, 17.872], [8.008, 3.421, 23.531], [8.053, 8.668, 21.572], [0.298, 1.546, 19.573], [4.449, 5.436, 18.531], [6.639, 3.419, 22.056], [0.818, 1.834, 17.759], [9.532, 5.412, 17.772], [7.01, 8.639, 17.973], [2.801, 1.67, 21.567], [5.523, 1.669, 21.764], [9.304, 1.668, 23.154], [0.273, 1.669, 21.76], [1.387, 6.921, 22.05], [8.394, 8.735, 19.382], [5.198, 3.418, 23.58], [6.639, 10.419, 22.053], [7.658, 1.698, 19.444], [5.525, 8.668, 21.763], [9.301, 5.168, 23.157], [8.007, 10.422, 23.529], [0.349, 6.934, 18.35], [2.799, 5.169, 21.569], [10.449, 6.919, 23.578], [5.864, 7.622, 11.876], [10.064, 9.069, 15.238], [3.497, 3.13, 18.381], [9.404, 0.887, 14.417], [5.377, 8.161, 13.779], [2.242, 8.013, 11.189], [5.526, 7.184, 16.174], [5.704, 4.203, 13.035], [4.556, 8.416, 18.854], [6.936, 1.732, 14.976], [9.448, 3.192, 15.872], [3.788, 4.546, 14.732], [5.589, 10.145, 17.998], [3.245, 8.968, 15.572], [10.472, 3.4, 10.837], [1.748, 8.516, 13.708], [7.959, 5.518, 15.429]]}, "run_times": ["melt and quench of 2 cells with the learned potential PET-MAD, 64 runs (161 atoms): 2,143 to 4,355 s each on 4 vCPUs (AMD EPYC, Intel Xeon).", "r²SCAN relaxation, 127 runs (161 atoms): 105 to 1,159 s each on 16 vCPUs (AMD EPYC, Intel Xeon).", "HSE06 single point, 4 runs (161 atoms): 403 to 1,160 s each on 16 vCPUs (AMD EPYC, Intel Xeon)."]}